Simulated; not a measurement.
{"formula": "LiCaCrF6", "space_group": "P312", "property": "effective masses", "method": {"name": "r²SCAN+U without spin–orbit coupling or phonons, as the bare bands' conductivity masses, averaged over each edge's carriers at 300 K", "program": "The DFT code and BoltzTraP2 26.3.1"}, "notes": ["A carrier's mass is the harmonic mean over directions.", "The distance to the next band is the least at one k-point, among the states within 0.1 eV of the edge.", "A density-of-states mass is that of one band with both spins which would hold as many carriers.", "The moments are held in their order, which a real crystal may have lost at 300 K. Another order, even of nearly the same energy, can halve or double a heavy mass.", "These masses can depend strongly on the U, and with the same U two codes differed by a quarter in one of our tests. Real carriers in such a crystal may hop as small polarons, which are left out.", "Coordinates of k are in the reciprocal axes of the conventional cell.", "The remaining notes are on the crystal's structure and ground state.", "In our tests on five chlorides and bromides, the gap in r²SCAN with a U was up to 1.5 eV too narrow. We have tested no fluoride, whose gap may be several eV too narrow.", "r²SCAN+U can choose the wrong magnetic order, or give one to a crystal that really has none."], "caution": "Some of these results are doubtful; see the notes after them.", "structure": {"cell": {"a": 5.082, "c": 4.899}, "sites": [["Li", "1a", 0, 0, 0], ["Ca", "1d", "1/3", "2/3", 0.5], ["Cr", "1e", "2/3", "1/3", 0], ["F", "6l", 0.3478, 0.0298, 0.2191]], "relaxed_in": "r²SCAN+U (U = 1 eV on Cr)", "starting_structure": "a calculated one from the Alexandria database"}, "values": {"electron_mass_mₑ": 12, "electron_masses_by_direction_mₑ": {"in the ab plane": 14, "along c": 8.7}, "electron_density_of_states_mass_mₑ": 10, "effective_density_of_conduction_states_at_300_K_per_cm3": 8.3e+20, "conduction_bottom_at": "near k = (0.64, −0.31, 0.27)", "distance_to_the_next_conduction_band_of_its_spin_eV": 0.03, "distance_to_the_conduction_bottom_of_the_other_spin_eV": 0.83, "hole_mass_mₑ": 24, "hole_masses_by_direction_mₑ": {"in the ab plane": 36, "along c": 14}, "hole_density_of_states_mass_mₑ": 22, "effective_density_of_valence_states_at_300_K_per_cm3": 2.5e+21, "valence_top_at": "L", "distance_to_the_next_valence_band_of_its_spin_eV": 0.0, "distance_to_the_valence_top_of_the_other_spin_eV": 2.33}, "ground_state": {"method": "r²SCAN+U", "program": "dft", "energy_above_hull_meV_per_atom": 0, "magnetic_order": "ferromagnetic", "kind_of_order_is_decided_in_this_method": false}, "notes_on_the_results": {"notes": ["The remaining notes are on the crystal's structure and ground state.", "The magnetic order is undecided, since the lowest states are too close to rank with confidence.", "The gap depends on the order: in r²SCAN+U and on the same k-points, another state, with opposed spins and no net moment, has a gap that is 0.11 eV wider."], "on_the_method": {"known_error": "We have no test on magnets or on bands as narrow as its electrons' and holes', whose masses depend strongly on the functional and the U, and whose real carriers often hop as small polarons."}}, "run_times": {"this_property": ["r²SCAN+U single point with band energies, 4 runs (9 atoms, 8×8×8 k-mesh, spin-polarised): from 18 s (bands at 70 k-points) to 48 s (bands at 320 k-points) on 16 vCPUs (Intel Xeon), summing to 2.1 min.", "r²SCAN+U single point with band energies (9 atoms, 8×8×8 k-mesh, bands at 1 k-point, spin-polarised): 36 s on 4 vCPUs (Intel Xeon).", "BoltzTraP2, band interpolation and Boltzmann transport (9 atoms, 5 bands, 166 irreducible k-points): 9 s on 4 vCPUs (AMD EPYC).", "Together these used 37 vCPU-minutes."]}}